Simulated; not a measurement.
{"material": "amorphous Ho₂O₃ on monolayer MoS₂", "family": "amorphous insulators on monolayer channels", "design": {"channel": "MoS2", "host": "Ho", "guest": null, "share": 0.3, "nitrogen": 0}, "what": "one periodic stack of amorphous Ho₂O₃ and monolayer MoS₂, with two interfaces", "formula": "Ho42Mo12H8O67S24", "method": "A stack is periodic, with one perfect trigonal prismatic sheet of 12 formula units between the two faces of a film of the insulator. The film was melted and quenched alone by the learned potential PET-MAD, with every mass set to 25 u, and four hydrogens on each face, which extra anions balance (two H₂O in an oxide). Restraints kept it within 21 Å, the anions apart, and each hydrogen on an anion near its face. That potential, with D3's dispersion, laid the sheet on the film and set the stack's height. Then r²SCAN+rVV10 relaxed its atoms for up to about eight steps at Γ, and r²SCAN at one other k-point lined up the sheet and the film's middle by the potentials at their atoms. The insulator's edges are medians over 6 cells of the glass alone, which PET-MAD quenched and r²SCAN relaxed. They are from PBE0 with 1/ε∞ of exact exchange, in one snapshot of PET-MAD's zero-point and 300 K vibrations. The sheet is cut from the 2H crystal, as r²SCAN+rVV10 relaxes that. Its edges are the free sheet's in HSE06, each moved as spin–orbit coupling moves r²SCAN's. The code is our DFT code, but for the crystal, the spin–orbit shifts and the glass's ε∞, which are VASP's.", "check_against_measurements": {"summary": "This method failed its check, against 20 barriers for holes by photoemission on MoS₂ and WS₂ of one or more layers. A change of insulator was 1.31 eV off (root mean square), where 0.5 was allowed and predicting no change gives 1.28. The values were 1.0 eV off, and the worst, one each of TiO₂ and ZnO, 2.5 eV. Three changes of channel on silica were 0.95 eV off, against 0.57. Six conduction edges by internal photoemission were from 0.4 eV too low to 1.4 eV too high. These figures are from before hydrogen was tethered to the anions in the melt. The channel's gap, which the barrier for electrons subtracts, is unchecked, as are the density, the permittivity and the bonds.", "properties": {}}, "known_limit": "Where our DFT code holds a lanthanide's 4f shell in the core, it uses pslibrary's PAW files with an added f projector. That projector was set by agreement with VASP, so a repeat in VASP isn't wholly independent.", "caveats": ["The barriers rest on the dipoles of the film's faces, which the potential and the assumed amount of hydrogen set, and the standard errors leave that out. The potential feels no long-range field, and nothing keeps a film unpolarised. So a stack's barriers are for the film's middle, between faces whose own can differ by 2 eV. An insulator that is grown on a sheet may meet it quite differently, and its screening of the sheet's gap isn't included.", "A stack has a gap if r²SCAN gives it over 0.3 eV at its one k-point. The others are averaged in, and the mean is unsound if they are the majority.", "The learned potential treated Ho as Y. DFT has Ho with its 4f shell in the core, so the edges leave out any 4f levels.", "By our own rule, a cell is partly crystallised if its cations' strongest Bragg peak is over half a perfect crystal's. Glassy ones have 0.15 to 0.4 of it, and some lie between.", "The hybrid's gaps of these glasses can miss those of real films by about 2 eV either way. Silica's is 9.9 eV against a measured 8.9 (Afanas'ev and Stesmans, 2000).", "The quick quench leaves defects in some films, such as molecules of water, or silicon with under four anions."], "this_stack": {"electron_barrier_ev": 3.191, "hole_barrier_ev": -0.035, "r2scan_gap_at_one_k_point_ev": 0.898}, "mean_of_all_stacks": {"electron_barrier_ev": 3.129, "hole_barrier_ev": 0.026, "percent_with_a_gap": 100.0}, "partly_crystallised": false, "strongest_bragg_peak_of_the_cations": 0.482, "closest_pair_across_without_hydrogen": {"atoms": "S–O", "angstrom": 2.66}, "hydrogens_on_no_anion": 0, "oxygens_with_two_or_more_hydrogens": 0, "quench_ps": 14.1, "structure_from_learned_potential": {"lattice_angstrom": [[11.0, 0.0, 0.0], [-5.5, 9.526, 0.0], [0.0, 0.0, 23.525]], "sites_fractional": [["Mo", 0.1585, 0.6656, 0.054], ["S", 0.8282, 0.3343, 0.989], ["S", 0.8258, 0.3334, 0.1214], ["Mo", 0.326, 0.0, 0.0546], ["S", 0.9924, 0.6662, 0.9882], ["S", 0.9942, 0.6674, 0.121], ["Mo", 0.1616, 0.1669, 0.0574], ["S", 0.8267, 0.8329, 0.9892], ["S", 0.8242, 0.8314, 0.1191], ["Mo", 0.3268, 0.5031, 0.0538], ["S", 0.9958, 0.1658, 0.993], ["S", 0.9917, 0.165, 0.1224], ["Mo", 0.494, 0.8334, 0.0531], ["S", 0.1577, 0.4985, 0.9881], ["S", 0.1615, 0.5023, 0.1209], ["Mo", 0.4945, 0.3352, 0.0552], ["S", 0.1605, 0.0027, 0.9899], ["S", 0.1592, 0.9974, 0.1215], ["Mo", 0.6579, 0.665, 0.0541], ["S", 0.3261, 0.3332, 0.9896], ["S", 0.3293, 0.3401, 0.1205], ["Mo", 0.8243, 0.9988, 0.0552], ["S", 0.4931, 0.6663, 0.9873], ["S", 0.4928, 0.6682, 0.1199], ["Mo", 0.6602, 0.1668, 0.0545], ["S", 0.3252, 0.8334, 0.9879], ["S", 0.3276, 0.833, 0.1186], ["Mo", 0.8273, 0.5009, 0.055], ["S", 0.4934, 0.1679, 0.9886], ["S", 0.4923, 0.1669, 0.1207], ["Mo", 0.9935, 0.8322, 0.0545], ["S", 0.6603, 0.4995, 0.9887], ["S", 0.6606, 0.5014, 0.1212], ["Mo", 0.9938, 0.3343, 0.0562], ["S", 0.6613, 0.002, 0.9873], ["S", 0.6579, 0.9991, 0.1204], ["O", 0.0558, 0.1377, 0.6553], ["O", 0.5009, 0.3259, 0.8123], ["O", 0.5769, 0.6883, 0.5579], ["O", 0.3532, 0.3942, 0.6932], ["Ho", 0.2335, 0.0367, 0.3879], ["Ho", 0.7363, 0.0661, 0.8482], ["O", 0.8197, 0.9957, 0.5406], ["Ho", 0.113, 0.29, 0.7204], ["O", 0.2586, 0.1706, 0.2184], ["O", 0.4134, 0.7919, 0.4022], ["Ho", 0.4191, 0.4562, 0.7822], ["Ho", 0.0905, 0.7701, 0.7873], ["O", 0.7827, 0.8869, 0.857], ["O", 0.2605, 0.2315, 0.335], ["Ho", 0.6314, 0.2615, 0.6158], ["O", 0.1672, 0.9681, 0.2986], ["Ho", 0.0084, 0.9229, 0.6781], ["Ho", 0.3983, 0.7882, 0.7433], ["Ho", 0.0532, 0.7407, 0.2974], ["O", 0.0866, 0.7713, 0.6915], ["O", 0.141, 0.6649, 0.5927], ["O", 0.1799, 0.2439, 0.5485], ["O", 0.885, 0.0099, 0.3415], ["Ho", 0.6307, 0.0601, 0.343], ["O", 0.1124, 0.9119, 0.8643], ["O", 0.7618, 0.8126, 0.6588], ["Ho", 0.8275, 0.3141, 0.4433], ["O", 0.9646, 0.5543, 0.4536], ["Ho", 0.2964, 0.2334, 0.6234], ["O", 0.2914, 0.8273, 0.2537], ["Ho", 0.3374, 0.3772, 0.2519], ["O", 0.9437, 0.8683, 0.4769], ["Ho", 0.2842, 0.5872, 0.5852], ["Ho", 0.0354, 0.5482, 0.6783], ["O", 0.0722, 0.7956, 0.3853], ["Ho", 0.5607, 0.4049, 0.5022], ["O", 0.324, 0.921, 0.7863], ["O", 0.9692, 0.2132, 0.8719], ["O", 0.5133, 0.3457, 0.2824], ["O", 0.4948, 0.6768, 0.7867], ["Ho", 0.7166, 0.8016, 0.7621], ["O", 0.4064, 0.2106, 0.4502], ["O", 0.7025, 0.7751, 0.4138], ["O", 0.4577, 0.9363, 0.6652], ["O", 0.1522, 0.6109, 0.3413], ["O", 0.5203, 0.3907, 0.5984], ["Ho", 0.7402, 0.1489, 0.7235], ["Ho", 0.2682, 0.8993, 0.6215], ["Ho", 0.0647, 0.0887, 0.2763], ["O", 0.9455, 0.3514, 0.7303], ["O", 0.6703, 0.4359, 0.4051], ["O", 0.0143, 0.3075, 0.4084], ["Ho", 0.8758, 0.012, 0.4361], ["O", 0.4632, 0.8734, 0.5382], ["Ho", 0.4836, 0.0554, 0.4856], ["O", 0.9038, 0.864, 0.2468], ["O", 0.9482, 0.8626, 0.7683], ["Ho", 0.1794, 0.3513, 0.468], ["O", 0.4391, 0.6861, 0.6558], ["O", 0.2645, 0.583, 0.4917], ["Ho", 0.1601, 0.0309, 0.513], ["O", 0.4385, 0.069, 0.3503], ["Ho", 0.0242, 0.3869, 0.323], ["Ho", 0.5642, 0.5789, 0.6507], ["Ho", 0.8236, 0.7987, 0.5549], ["O", 0.0484, 0.895, 0.5877], ["O", 0.1653, 0.6169, 0.7607], ["O", 0.6445, 0.5702, 0.7379], ["O", 0.8325, 0.453, 0.6298], ["Ho", 0.7313, 0.7946, 0.3176], ["O", 0.1106, 0.1242, 0.4406], ["O", 0.2004, 0.4138, 0.8136], ["Ho", 0.4546, 0.3836, 0.3758], ["O", 0.2058, 0.1814, 0.7792], ["O", 0.2572, 0.9215, 0.4681], ["O", 0.6665, 0.2772, 0.5201], ["Ho", 0.377, 0.1261, 0.7584], ["O", 0.4265, 0.4795, 0.4532], ["Ho", 0.8531, 0.6689, 0.4242], ["O", 0.9354, 0.5013, 0.2576], ["Ho", 0.9352, 0.5277, 0.5466], ["O", 0.7557, 0.2539, 0.8151], ["O", 0.7763, 0.5911, 0.5188], ["O", 0.6214, 0.9526, 0.772], ["O", 0.8946, 0.0938, 0.7709], ["Ho", 0.1896, 0.7072, 0.4325], ["Ho", 0.3841, 0.0975, 0.2622], ["Ho", 0.3804, 0.7174, 0.3161], ["O", 0.8, 0.2912, 0.3473], ["O", 0.9704, 0.347, 0.5218], ["Ho", 0.955, 0.1996, 0.5861], ["O", 0.5934, 0.8748, 0.2955], ["O", 0.1232, 0.42, 0.6383], ["O", 0.6216, 0.1666, 0.2556], ["Ho", 0.6004, 0.895, 0.6068], ["O", 0.3712, 0.0984, 0.5692], ["O", 0.8229, 0.6435, 0.325], ["O", 0.7453, 0.1334, 0.6302], ["Ho", 0.7245, 0.4159, 0.3061], ["Ho", 0.7023, 0.4182, 0.7756], ["Ho", 0.9953, 0.423, 0.817], ["O", 0.5985, 0.2433, 0.7118], ["O", 0.4418, 0.5563, 0.3154], ["O", 0.2573, 0.0588, 0.6786], ["Ho", 0.0253, 0.0398, 0.8277], ["O", 0.1141, 0.3134, 0.2613], ["Ho", 0.5012, 0.7119, 0.4681], ["O", 0.9118, 0.5615, 0.8127], ["O", 0.6868, 0.08, 0.4354], ["H", 0.9371, 0.478, 0.2183], ["H", 0.8775, 0.8353, 0.208], ["H", 0.6652, 0.1479, 0.224], ["H", 0.298, 0.8054, 0.2145], ["H", 0.9926, 0.2324, 0.9117], ["H", 0.1963, 0.9401, 0.8858], ["H", 0.1739, 0.3333, 0.8377], ["H", 0.7595, 0.8218, 0.8879]]}, "structure_after_r2scan": {"lattice_angstrom": [[11.0, 0.0, 0.0], [-5.5, 9.526, 0.0], [0.0, 0.0, 23.525]], "sites_fractional": [["Mo", 0.0934, 0.6707, 0.0589], ["S", 0.7624, 0.3385, 0.993], ["S", 0.7588, 0.3366, 0.1262], ["Mo", 0.2605, 0.0051, 0.0588], ["S", 0.9266, 0.6707, 0.9927], ["S", 0.9277, 0.6715, 0.1259], ["Mo", 0.0943, 0.1707, 0.0612], ["S", 0.76, 0.8365, 0.9927], ["S", 0.758, 0.8352, 0.125], ["Mo", 0.2599, 0.5043, 0.0586], ["S", 0.9273, 0.1709, 0.9958], ["S", 0.9253, 0.169, 0.1272], ["Mo", 0.4269, 0.8371, 0.058], ["S", 0.0919, 0.5029, 0.9927], ["S", 0.0946, 0.5052, 0.126], ["Mo", 0.4275, 0.3368, 0.0596], ["S", 0.0934, 0.0065, 0.9931], ["S", 0.095, 0.0039, 0.1262], ["Mo", 0.5926, 0.6694, 0.0585], ["S", 0.2598, 0.3358, 0.9934], ["S", 0.2626, 0.34, 0.1263], ["Mo", 0.7597, 0.0024, 0.0595], ["S", 0.4262, 0.6694, 0.9919], ["S", 0.4269, 0.6709, 0.1251], ["Mo", 0.5943, 0.1706, 0.0583], ["S", 0.2595, 0.8374, 0.9921], ["S", 0.2611, 0.8385, 0.1245], ["Mo", 0.7604, 0.504, 0.0596], ["S", 0.4274, 0.1711, 0.9923], ["S", 0.4281, 0.1697, 0.1254], ["Mo", 0.9273, 0.838, 0.0589], ["S", 0.5939, 0.5027, 0.9928], ["S", 0.5934, 0.5045, 0.1261], ["Mo", 0.9271, 0.3379, 0.0605], ["S", 0.5953, 0.0041, 0.9917], ["S", 0.5924, 0.0027, 0.1248], ["O", 0.0782, 0.1426, 0.6529], ["O", 0.524, 0.3289, 0.8066], ["O", 0.6069, 0.6949, 0.557], ["O", 0.3747, 0.398, 0.6887], ["Ho", 0.2426, 0.0226, 0.3868], ["Ho", 0.7722, 0.072, 0.8382], ["O", 0.8532, 0.0052, 0.5359], ["Ho", 0.1367, 0.2971, 0.716], ["O", 0.2777, 0.1727, 0.2131], ["O", 0.4316, 0.7921, 0.4054], ["Ho", 0.4405, 0.4579, 0.7769], ["Ho", 0.1112, 0.7737, 0.7821], ["O", 0.8081, 0.8891, 0.8523], ["O", 0.287, 0.2102, 0.3272], ["Ho", 0.6466, 0.2588, 0.6127], ["O", 0.1834, 0.95, 0.2916], ["Ho", 0.0291, 0.9289, 0.6748], ["Ho", 0.4203, 0.7904, 0.7397], ["Ho", 0.085, 0.7238, 0.3021], ["O", 0.1061, 0.7761, 0.6879], ["O", 0.1555, 0.6652, 0.5901], ["O", 0.1999, 0.2462, 0.5475], ["O", 0.9244, 0.0057, 0.3424], ["Ho", 0.6359, 0.0524, 0.346], ["O", 0.1372, 0.916, 0.8613], ["O", 0.7841, 0.8173, 0.6569], ["Ho", 0.8449, 0.3088, 0.4443], ["O", 0.9811, 0.5505, 0.4527], ["Ho", 0.3184, 0.2362, 0.6209], ["O", 0.2849, 0.7525, 0.2553], ["Ho", 0.3475, 0.3715, 0.2567], ["O", 0.9748, 0.8762, 0.4737], ["Ho", 0.3004, 0.5905, 0.5848], ["Ho", 0.0533, 0.5516, 0.6749], ["O", 0.0985, 0.791, 0.3866], ["Ho", 0.5856, 0.4129, 0.5018], ["O", 0.3442, 0.9226, 0.7822], ["O", 0.0002, 0.212, 0.8698], ["O", 0.5372, 0.3503, 0.2835], ["O", 0.5153, 0.678, 0.7823], ["Ho", 0.7367, 0.799, 0.7567], ["O", 0.4311, 0.2127, 0.4514], ["O", 0.7273, 0.7812, 0.4154], ["O", 0.4711, 0.931, 0.6617], ["O", 0.1696, 0.5941, 0.3503], ["O", 0.5415, 0.3926, 0.5959], ["Ho", 0.764, 0.1542, 0.718], ["Ho", 0.2836, 0.901, 0.6198], ["Ho", 0.0812, 0.0746, 0.2729], ["O", 0.9669, 0.3546, 0.7254], ["O", 0.6883, 0.4459, 0.4026], ["O", 0.0208, 0.2849, 0.4105], ["Ho", 0.9068, 0.021, 0.4357], ["O", 0.4865, 0.8708, 0.535], ["Ho", 0.5026, 0.057, 0.4853], ["O", 0.8948, 0.8796, 0.2383], ["O", 0.9707, 0.8678, 0.7643], ["Ho", 0.1957, 0.3531, 0.47], ["O", 0.461, 0.6876, 0.6528], ["O", 0.2864, 0.5824, 0.4925], ["Ho", 0.1873, 0.0395, 0.5117], ["O", 0.4485, 0.0635, 0.3534], ["Ho", 0.036, 0.3738, 0.327], ["Ho", 0.5854, 0.5823, 0.6464], ["Ho", 0.8508, 0.8075, 0.5515], ["O", 0.0717, 0.9032, 0.5854], ["O", 0.1863, 0.6211, 0.7557], ["O", 0.6642, 0.5712, 0.7331], ["O", 0.8487, 0.4488, 0.6285], ["Ho", 0.7606, 0.8017, 0.3208], ["O", 0.1449, 0.1334, 0.4381], ["O", 0.2206, 0.4171, 0.8072], ["Ho", 0.4647, 0.369, 0.3803], ["O", 0.2309, 0.1862, 0.7754], ["O", 0.2776, 0.9239, 0.4685], ["O", 0.6928, 0.2864, 0.5186], ["Ho", 0.3988, 0.1282, 0.7542], ["O", 0.4457, 0.4786, 0.4546], ["Ho", 0.8798, 0.6745, 0.4245], ["O", 0.9544, 0.493, 0.2634], ["Ho", 0.9486, 0.5229, 0.5452], ["O", 0.7824, 0.2596, 0.8102], ["O", 0.8013, 0.5984, 0.5168], ["O", 0.6501, 0.955, 0.7645], ["O", 0.9232, 0.1063, 0.7687], ["Ho", 0.2122, 0.7063, 0.4376], ["Ho", 0.4054, 0.1171, 0.2684], ["Ho", 0.3974, 0.7013, 0.3229], ["O", 0.8113, 0.2854, 0.3482], ["O", 0.994, 0.3496, 0.5208], ["Ho", 0.9744, 0.2006, 0.5847], ["O", 0.6093, 0.8655, 0.3028], ["O", 0.1423, 0.4239, 0.6362], ["O", 0.6154, 0.1357, 0.2552], ["Ho", 0.6171, 0.8934, 0.6057], ["O", 0.3962, 0.1015, 0.5685], ["O", 0.8557, 0.6545, 0.3233], ["O", 0.7622, 0.1311, 0.6261], ["Ho", 0.7463, 0.4258, 0.312], ["Ho", 0.7223, 0.4186, 0.7691], ["Ho", 0.0175, 0.4284, 0.8102], ["O", 0.6172, 0.2398, 0.7083], ["O", 0.4356, 0.5293, 0.3233], ["O", 0.2773, 0.0619, 0.676], ["Ho", 0.0521, 0.0434, 0.8226], ["O", 0.125, 0.2979, 0.2653], ["Ho", 0.5249, 0.7142, 0.4694], ["O", 0.9332, 0.5649, 0.8044], ["O", 0.6988, 0.0796, 0.4359], ["H", 0.9772, 0.4778, 0.2254], ["H", 0.8985, 0.8105, 0.2145], ["H", 0.6568, 0.1056, 0.2265], ["H", 0.3245, 0.7993, 0.22], ["H", 0.0155, 0.2278, 0.9101], ["H", 0.2308, 0.9476, 0.875], ["H", 0.1923, 0.335, 0.8308], ["H", 0.7873, 0.8216, 0.8821]]}, "definitions": "The barrier for holes is the channel's valence edge less the insulator's, and that for electrons is the insulator's conduction edge less the channel's. By our own rule, the glass's valence edge passes over one filled level for every 20 anions, which in oxides usually puts it 0.2 to 0.7 eV under the highest, and with nitrogen can put it further. Its conduction edge passes over up to as many empty levels that are spread over fewer than ten atoms.", "run_times": ["r²SCAN and HSE06 on the channel in our DFT code, 2 runs (3 to 12 atoms): 8 to 30 s each on 16 vCPUs (AMD EPYC, Intel Xeon).", "melt, quench and vibrations of the glass with PET-MAD, 6 runs (95 atoms): 888 to 1,069 s each on 4 vCPUs (Intel Xeon).", "r²SCAN relaxation of the glass in our DFT code, 6 runs (95 atoms): 86 to 418 s each on 16 vCPUs (AMD EPYC).", "levels of the glass in our DFT code, once with HSE06 and twice with dielectric-dependent PBE0, 6 runs (95 atoms): 182 to 625 s each on 16 vCPUs (AMD EPYC, Intel Xeon).", "melt and quench of the film with PET-MAD, 16 runs (117 atoms): 702 to 1,841 s each on 4 vCPUs (AMD EPYC, Intel Xeon).", "relaxation of the sheet on the film with PET-MAD and D3, 16 runs (153 atoms): 161 to 527 s each on 4 vCPUs (AMD EPYC, Intel Xeon).", "r²SCAN+rVV10 relaxation of the stack in our DFT code, 16 runs (153 atoms): 70 to 202 s each on 16 vCPUs (AMD EPYC, Intel Xeon)."]}